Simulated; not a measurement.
{"formula": "C8H17BrN2", "space_group": "P2_1", "property": "electric field gradients and quadrupole couplings", "method": {"name": "r²SCAN+rVV10", "program": "dft", "known_error": "In our tests on 74 crystals, 83 quadrupole couplings of various elements lay typically 10% from the measured ones, and within 25% four times in five, though small ones can be far off."}, "notes": ["The gradients are for atoms at rest. Vzz is the tensor's principal value of largest size. A coupling is the size of eQVzz/h, for the isotope's tabulated quadrupole moment Q (Stone, IAEA, INDC(NDS)-0833, 2021). A site's number counts its element's sites in the structure's order.", "Our tests had no ²H, and no ¹⁴N in a molecule. Where water or a CH₃, NH₃ or NH₄ group turns, a measured coupling is an average, and can be far smaller.", "The remaining notes are on the crystal's structure and ground state.", "In a crystal of molecules, the gap in r²SCAN+rVV10 was typically 35 to 45% narrower than by G₀W₀ in our tests."], "caution": "Some of these results are doubtful; see the notes after them.", "values": {"sites": {"C1": {"Vzz_1e21_V_per_m2": 4.0, "asymmetry": 0.23}, "C2": {"Vzz_1e21_V_per_m2": 4.0, "asymmetry": 0.23}, "C3": {"Vzz_1e21_V_per_m2": 2.23, "asymmetry": 0.82}, "C4": {"Vzz_1e21_V_per_m2": 2.01, "asymmetry": 0.75}, "C5": {"Vzz_1e21_V_per_m2": 2.06, "asymmetry": 0.76}, "C6": {"Vzz_1e21_V_per_m2": 4.04, "asymmetry": 0.11}, "C7": {"Vzz_1e21_V_per_m2": 4.05, "asymmetry": 0.3}, "C8": {"Vzz_1e21_V_per_m2": 1.2, "asymmetry": 0.18}, "H1": {"Vzz_1e21_V_per_m2": 2.64, "asymmetry": 0.05, "isotope": "2H", "quadrupole_coupling_size_MHz": 0.182, "highest_NQR_line_MHz": 0.139}, "H2": {"Vzz_1e21_V_per_m2": 2.61, "asymmetry": 0.09, "isotope": "2H", "quadrupole_coupling_size_MHz": 0.18, "highest_NQR_line_MHz": 0.139}, "H3": {"Vzz_1e21_V_per_m2": 2.67, "asymmetry": 0.08, "isotope": "2H", "quadrupole_coupling_size_MHz": 0.184, "highest_NQR_line_MHz": 0.142}, "H4": {"Vzz_1e21_V_per_m2": 2.55, "asymmetry": 0.08, "isotope": "2H", "quadrupole_coupling_size_MHz": 0.176, "highest_NQR_line_MHz": 0.136}, "H5": {"Vzz_1e21_V_per_m2": 2.62, "asymmetry": 0.08, "isotope": "2H", "quadrupole_coupling_size_MHz": 0.181, "highest_NQR_line_MHz": 0.139}, "H6": {"Vzz_1e21_V_per_m2": 2.64, "asymmetry": 0.04, "isotope": "2H", "quadrupole_coupling_size_MHz": 0.183, "highest_NQR_line_MHz": 0.139}, "H7": {"Vzz_1e21_V_per_m2": 2.53, "asymmetry": 0.07, "isotope": "2H", "quadrupole_coupling_size_MHz": 0.175, "highest_NQR_line_MHz": 0.134}, "H8": {"Vzz_1e21_V_per_m2": 2.58, "asymmetry": 0.04, "isotope": "2H", "quadrupole_coupling_size_MHz": 0.178, "highest_NQR_line_MHz": 0.135}, "H9": {"Vzz_1e21_V_per_m2": 2.68, "asymmetry": 0.04, "isotope": "2H", "quadrupole_coupling_size_MHz": 0.185, "highest_NQR_line_MHz": 0.141}, "H10": {"Vzz_1e21_V_per_m2": 2.71, "asymmetry": 0.04, "isotope": "2H", "quadrupole_coupling_size_MHz": 0.187, "highest_NQR_line_MHz": 0.143}, "H11": {"Vzz_1e21_V_per_m2": 2.74, "asymmetry": 0.05, "isotope": "2H", "quadrupole_coupling_size_MHz": 0.189, "highest_NQR_line_MHz": 0.144}, "H12": {"Vzz_1e21_V_per_m2": 2.71, "asymmetry": 0.04, "isotope": "2H", "quadrupole_coupling_size_MHz": 0.187, "highest_NQR_line_MHz": 0.142}, "H13": {"Vzz_1e21_V_per_m2": 2.66, "asymmetry": 0.05, "isotope": "2H", "quadrupole_coupling_size_MHz": 0.184, "highest_NQR_line_MHz": 0.14}, "H14": {"Vzz_1e21_V_per_m2": 2.52, "asymmetry": 0.08, "isotope": "2H", "quadrupole_coupling_size_MHz": 0.174, "highest_NQR_line_MHz": 0.134}, "H15": {"Vzz_1e21_V_per_m2": 2.73, "asymmetry": 0.04, "isotope": "2H", "quadrupole_coupling_size_MHz": 0.189, "highest_NQR_line_MHz": 0.143}, "H16": {"Vzz_1e21_V_per_m2": 2.56, "asymmetry": 0.07, "isotope": "2H", "quadrupole_coupling_size_MHz": 0.177, "highest_NQR_line_MHz": 0.136}, "H17": {"Vzz_1e21_V_per_m2": 2.68, "asymmetry": 0.05, "isotope": "2H", "quadrupole_coupling_size_MHz": 0.186, "highest_NQR_line_MHz": 0.142}, "N1": {"Vzz_1e21_V_per_m2": -10.9, "asymmetry": 0.01, "isotope": "14N", "quadrupole_coupling_size_MHz": 5.4, "highest_NQR_line_MHz": 4.06}, "N2": {"Vzz_1e21_V_per_m2": 0.128, "asymmetry": 0.86, "isotope": "14N", "quadrupole_coupling_size_MHz": 0.063, "highest_NQR_line_MHz": 0.061}, "Br": {"Vzz_1e21_V_per_m2": -1.06, "asymmetry": 0.86, "Vzz_axis": "along c", "isotope": "79Br", "quadrupole_coupling_size_MHz": 7.94, "highest_NQR_line_MHz": 4.44}}}, "structure": {"cell": {"a": 6.705, "b": 11.065, "c": 6.657, "beta": 109.99}, "sites": [["C", "2a", 0.0076, 0, 0.3755], ["C", "2a", 0.0057, 0.3301, 0.8651], ["C", "2a", 0.0619, 0.2392, 0.718], ["C", "2a", 0.121, 0.4128, 0.5367], ["C", "2a", 0.2048, 0.8051, 0.6009], ["C", "2a", 0.2244, 0.0034, 0.1389], ["C", "2a", 0.3087, 0.8622, 0.4498], ["C", "2a", 0.3303, 0.118, 0.2476], ["H", "2a", 0.039, 0.6594, 0.3015], ["H", "2a", 0.0838, 0.7872, 0.0448], ["H", "2a", 0.122, 0.0529, 0.5002], ["H", "2a", 0.0933, 0.5596, 0.7482], ["H", "2a", 0.0886, 0.0239, -0.004], ["H", "2a", 0.1298, 0.447, 0.3858], ["H", "2a", 0.1433, 0.3781, 0.9726], ["H", "2a", 0.228, 0.2115, 0.7867], ["H", "2a", 0.2182, 0.1807, 0.2782], ["H", "2a", 0.2337, 0.8612, 0.7431], ["H", "2a", 0.2741, 0.7166, 0.6533], ["H", "2a", 0.2834, 0.4048, 0.649], ["H", "2a", 0.3352, 0.9464, 0.0937], ["H", "2a", 0.3754, 0.7943, 0.3715], ["H", "2a", 0.402, 0.1601, 0.1406], ["H", "2a", 0.4278, 0.929, 0.5333], ["H", "2a", 0.4561, 0.1001, 0.3999], ["N", "2a", 0.0249, 0.2922, 0.506], ["N", "2a", 0.1361, 0.9255, 0.2742], ["Br", "2a", 0.3845, 0.5833, 0.142]], "relaxed_in": "r²SCAN+rVV10", "starting_structure": "a measured one from the Crystallography Open Database"}, "ground_state": {"method": "r²SCAN+rVV10", "program": "dft", "energy_above_hull_meV_per_atom": 142, "magnetic_order": "none"}, "notes_on_the_results": {"notes": ["By Löwdin's projections, Br's p orbital along the axis of Vzz holds 1.91 electrons, and the two across it 1.92 each on average. These counts move charge from anions to cations, so they compare only between sites with like neighbours, and to about 0.03 electron. In our tests an imbalance of under 0.2 electron followed the gradient poorly.", "Where the asymmetry is near 1, Vzz's sign and axis say little."]}, "run_times": {"this_property": ["r²SCAN+rVV10 single point with electric field gradients (56 atoms, 90 k-points): 22 s on 16 vCPUs (AMD EPYC).", "r²SCAN+rVV10 single point (56 atoms, 90 k-points): 40 s on 16 vCPUs (AMD EPYC).", "Together these used 17 vCPU-minutes."]}}